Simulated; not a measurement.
{"formula": "Y2Sc2C", "space_group": "P-3m1", "property": "relaxed structure and formation energy", "method": {"name": "r²SCAN", "program": "dft", "known_error": "On alloys and other crystals with few anions or none in our tests, it missed measured formation enthalpies by 0.05 eV per atom and volumes by 1.5% on average. Its competing phases and elements may have used any of our builds. Put on one zero, their energies agreed within 0.13 meV per atom in nine of ten, but about one magnetic run in fifty ended in another state."}, "notes": ["A learned potential took the relaxation's first steps, and DFT finished it. No distortion of lower symmetry was looked for, except any that an order of spins or orbitals brings, so the crystal may be unstable against one.", "The hull is built from a list of measured and predicted phases of these elements, in the same method. Most of those were relaxed by a learned potential and then loosely by DFT, which in a few left the potential's cell as it was.", "In our tests the cohesive energies of 22 transition metals missed by 0.4 eV per atom on average, and a compound carries its elements' errors in proportion.", "The states at the Fermi level are averaged over about 0.1 eV.", "Our list of phases has no other structure of this formula, so none was compared.", "r²SCAN can give a metal moments that are too large, or that the real one lacks, and can choose the wrong order."], "caution": "Some of these results are doubtful; see the notes after them.", "structure": {"cell": {"a": 3.422, "c": 11.693}, "sites": [["Y", "2d", "1/3", "2/3", 0.3755], ["Sc", "2d", "1/3", "2/3", 0.8967], ["C", "1a", 0, 0, 0]], "relaxed_in": "r²SCAN", "before_relaxation": {"source": "a calculated one from the Open Quantum Materials Database", "space_group": "P-3m1", "cell": {"a": 3.397, "c": 11.675}, "sites": [["Y", "2d", "1/3", "2/3", 0.3775], ["Sc", "2d", "1/3", "2/3", 0.896], ["C", "1a", 0, 0, 0]]}}, "values": {"formation_energy_eV_per_atom": -0.272, "energy_above_hull_meV_per_atom": 75, "cohesive_energy_eV_per_atom": 5.05, "band_gap_eV": 0.0, "states_at_fermi_level_per_eV_per_atom": 0.54, "unenhanced_sommerfeld_coefficient_mJ_per_K2_per_mol_of_atoms": 1.26, "density_g_per_cm3": 3.92, "volume_Å3_per_atom": 23.71, "magnetic_order": "antiferromagnetic", "kind_of_order_is_decided_in_this_method": false, "net_moment_μB_per_formula_unit": 0.0, "dimensions_of_bonding": 3, "is_polar": false, "nearest_neighbours_Å": {"Sc–C": 2.32, "Y–Y": 3.42}, "neighbours": {"Y": "9 Y (6 at 3.42 and 3 at 3.52 Å) and 3 Sc at 3.75 Å [anticuboctahedron]", "Sc": "3 C at 2.32 Å, 9 Sc (3 at 3.12 and 6 at 3.42 Å) and 3 Y at 3.75 Å", "C": "6 Sc at 2.32 Å [CSc₆ octahedron, angles 85 to 95°]"}, "lowest_mixture_of_other_formulas": [{"formula": "Sc2C", "space_group": "R-3m", "share_of_atoms": 0.6, "formation_energy_eV_per_atom": -0.579, "structure_is_by_analogy": true}, {"formula": "Y", "share_of_atoms": 0.4}], "energy_above_that_mixture_meV_per_atom": 75}, "notes_on_the_results": {"notes": ["Through its 3 C, Sc shares edges with 3 Sc, and corners with 9 Sc (Sc–C–Sc 95 to 180°). That count leaves out Y.", "The formation energy is relative to hcp Y (ferromagnetic in r²SCAN, unlike the real metal; the moments lower that metal by about 40 meV per Y atom), hcp Sc (ferromagnetic in r²SCAN, unlike the real metal; the moments lower that metal by about 40 meV per Sc atom) and graphite.", "The magnetic order is undecided, since the lowest states are too close to rank with confidence."]}, "run_times": {"relaxation_and_ground_state": ["The learned potential PET-MAD, first guess at the structure, which DFT may not use (5 atoms): 14 s on 4 vCPUs (AMD EPYC).", "r²SCAN single point, 11 runs: from 6 s (5 atoms, 300 k-points, light settings) to 39 s (5 atoms, 900 k-points, spin-polarised) on 4 vCPUs (AMD EPYC), summing to 3.7 min.", "r²SCAN single point, 6 runs (spin-polarised): from 12 s (10 atoms, 150 k-points, light settings) to 27 s (20 atoms, 144 k-points, light settings) on 16 vCPUs (AMD EPYC), summing to 1.8 min.", "r²SCAN relaxation, 3 runs (spin-polarised): from 14 s (10 atoms, 225 k-points, 5 steps) to 16 s (5 atoms, 450 k-points, 5 steps) on 16 vCPUs (AMD EPYC), summing to 45 s.", "r²SCAN single point with band energies (10 atoms, 450 k-points, bands at 141 k-points, spin-polarised): 15 s on 16 vCPUs (AMD EPYC).", "Together these used 60 vCPU-minutes."]}}